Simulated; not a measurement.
{"formula": "SnTaV3O12", "space_group": "R3c", "property": "electronic permittivity and Born charges", "method": {"name": "HSE06 perturbation theory, with the ions held, on the structure from r²SCAN", "program": "dft", "known_error": "In our tests of HSE06 on 19 crystals without moments, the electronic permittivity was typically 2% from the measured one, and at worst 35% too low."}, "notes": ["The indices and the reflectance, at normal incidence, hold well below the gap and above the vibrations, and the polarisability is by Clausius and Mossotti's relation. A single permittivity is a mean over directions, and the single index and the reflectance follow from the mean electronic permittivity. The principal indices are listed lowest first, and the birefringence is their spread.", "Tensors have x along a and y in the plane of a and b, and a Born tensor is that of the atom at its site's listed position, with a row for each direction of the field. An element's sites are numbered in the structure's order.", "The structure's stability wasn't tested in HSE06.", "The values leave out spin–orbit coupling.", "The remaining notes are on the crystal's structure and ground state.", "In our tests on thirteen oxides of pentavalent V, the gap in r²SCAN was from 13% narrower than the measured one to 30% wider, and more often wider."], "values": {"electronic_permittivity": 3.51, "refractive_index": 1.87, "principal_refractive_indices": [1.841, 1.891, 1.891], "birefringence": 0.049, "reflectance_below_the_gap": 0.093, "electronic_polarisability_Å3_per_formula_unit": 31.3, "electronic_permittivity_tensor": [[3.57, 0, 0], [0, 3.57, 0], [0, 0, 3.39]], "born_charges_e": [{"site": "Sn", "mean": 5.92, "tensor": [[6.01, 0.44, 0], [-0.44, 6.01, 0], [0, 0, 5.74]]}, {"site": "Ta", "mean": 9.01, "tensor": [[9.13, -0.24, 0], [0.24, 9.13, 0], [0, 0, 8.77]]}, {"site": "V", "mean": 4.55, "tensor": [[4.23, 0.12, -0.12], [0.17, 5.21, 0.79], [-0.88, 1.16, 4.23]]}, {"site": "O1", "mean": -2.92, "tensor": [[-1.49, 1.65, 0.69], [1.87, -5.37, -1.9], [1.0, -2.42, -1.91]]}, {"site": "O2", "mean": -1.91, "tensor": [[-1.48, 0.79, 0.96], [0.67, -1.67, -1.17], [0.83, -1.1, -2.57]]}, {"site": "O3", "mean": -2.19, "tensor": [[-1.38, -1.12, -0.42], [-1.22, -3.88, -0.97], [-0.65, -1.34, -1.31]]}, {"site": "O4", "mean": -2.51, "tensor": [[-1.5, -1.07, -1.31], [-1.17, -2.76, -2.34], [-1.24, -1.92, -3.28]]}]}, "structure": {"cell": {"a": 9.192, "c": 23.598}, "sites": [["Sn", "6a", 0, 0, 0.0003], ["Ta", "6a", 0, 0, 0.2175], ["V", "18b", 0.0515, 0.3867, 0.2743], ["O", "18b", 0.032, 0.1904, 0.2616], ["O", "18b", 0.0389, 0.1976, 0.5501], ["O", "18b", 0.171, 0.473, 0.6177], ["O", "18b", 0.1777, 0.4791, 0.3315]], "relaxed_in": "r²SCAN", "starting_structure": "a guess, made by putting other elements into another crystal's structure, and relaxing or resizing it with learned potentials"}, "ground_state": {"method": "r²SCAN", "program": "dft", "energy_above_hull_meV_per_atom": 0, "magnetic_order": "none"}, "run_times": {"this_property": ["HSE06 single point (34 atoms, 9 k-points): 20 s on 16 vCPUs (AMD EPYC).", "HSE06 DFPT permittivity and Born charges with their ground state (34 atoms, 9 k-points, further k-points of its own for the field's response): 2.9 min on 32 vCPUs (Intel Xeon).", "Together these used 97 vCPU-minutes."]}}